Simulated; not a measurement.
{"formula": "Sc4CuAu3", "space_group": "R-3m", "property": "electric field gradients and quadrupole couplings", "method": {"name": "r²SCAN", "program": "dft", "known_error": "These runs use's own PAW data, which differ from the ground state's."}, "notes": ["The gradients are for atoms at rest. Vzz is the tensor's principal value of largest size. A coupling is the size of eQVzz/h, for the isotope's tabulated quadrupole moment Q (Stone, IAEA, INDC(NDS)-0833, 2021). A site's number counts its element's sites in the structure's order.", "Spin–orbit coupling is left out, which can move the gradients at and beside Au. In our tests it moved some heavy elements' by next to nothing, and Bi's in Bi₂Se₃ by over half."], "caution": "Some of these results are doubtful; see the notes after them.", "values": {"sites": {"Sc1": {"Vzz_1e21_V_per_m2": 0.45, "asymmetry": 0.0, "isotope": "45Sc", "quadrupole_coupling_size_MHz": 2.39, "highest_NQR_line_MHz": 0.512}, "Sc2": {"Vzz_1e21_V_per_m2": -0.37, "asymmetry": 0.0, "isotope": "45Sc", "quadrupole_coupling_size_MHz": 1.96, "highest_NQR_line_MHz": 0.419}, "Cu": {"Vzz_1e21_V_per_m2": -0.16, "asymmetry": 0.0, "isotope": "63Cu", "quadrupole_coupling_size_MHz": 0.836, "highest_NQR_line_MHz": 0.418}, "Au1": {"Vzz_1e21_V_per_m2": 1.33, "asymmetry": 0.0, "Vzz_axis": "along c (towards a neighbouring Sc)", "isotope": "197Au", "quadrupole_coupling_size_MHz": 17.6, "highest_NQR_line_MHz": 8.79}, "Au2": {"Vzz_1e21_V_per_m2": 2.36, "asymmetry": 0.0, "Vzz_axis": "along c (towards a neighbouring Sc)", "isotope": "197Au", "quadrupole_coupling_size_MHz": 31.2, "highest_NQR_line_MHz": 15.6}}}, "structure": {"cell": {"a": 4.734, "c": 23.322}, "sites": [["Sc", "6c", 0, 0, 0.1237], ["Sc", "6c", 0, 0, 0.3743], ["Cu", "3a", 0, 0, 0], ["Au", "3b", 0, 0, 0.5], ["Au", "6c", 0, 0, 0.2543]], "relaxed_in": "r²SCAN", "starting_structure": "a calculated one from the Alexandria database"}, "ground_state": {"method": "r²SCAN", "program": "dft", "energy_above_hull_meV_per_atom": 6, "magnetic_order": "none"}, "notes_on_the_results": {"notes": ["At Au1, a coarser mesh of k-points changes the gradient by 6%.", "By Löwdin's projections in the DFT code, Au1's d orbitals hold 9.60 electrons, and dxy + dx²−y² − (dxz + dyz)/2 − dz² is −0.01, with z along the axis of Vzz; Au2's d orbitals hold 9.58 electrons, and dxy + dx²−y² − (dxz + dyz)/2 − dz² is 0.00, with z along the axis of Vzz. These counts move charge from anions to cations, so they compare only between sites with like neighbours, and to about 0.03 electron. A positive imbalance makes Vzz more positive, but uneven p orbitals, which aren't counted, often outweigh it.", "The gradient at Au1 and Au2 is less sure than the known error says. Those of linear gold(I) were 11 to 38% too small, and those of square-planar gold(III) up to 1.9 mm/s off, most of all where the measured one is near zero.", "At Sc1, Sc2 and Cu, a coarser mesh of k-points may change the gradient by up to a quarter, or by 0.04 × 10²¹ V/m² where it is small."]}, "run_times": {"this_property": ["r²SCAN single point with electric field gradients (8 atoms, 2,916 k-points): 68 s on 4 vCPUs (Intel Xeon).", "r²SCAN single point with electric field gradients on a coarser k-mesh as a check (8 atoms, 1,372 k-points): 60 s on 4 vCPUs (Intel Xeon).", "r²SCAN single point (8 atoms, 784 k-points): 33 s on 4 vCPUs (AMD EPYC).", "Together these used 11 vCPU-minutes."]}}